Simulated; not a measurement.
{"formula": "RbCdBe2F8", "space_group": "C2/m", "property": "refractive index and optical absorption", "method": {"name": "r²SCAN by independent particles, moved to HSE06's gap, without excitons, local fields, phonons or spin–orbit coupling", "program": "dft", "known_error": "We have no test on magnets, and in our tests on 54 other crystals with direct gaps over 1.2 eV, it missed the refractive index measured below the gap by 3% on average."}, "notes": ["The onsets share the error of HSE06's gap. We have no test on such magnets, and in our tests on 44 magnetic insulators of 3d metals HSE06 missed the measured gap by 0.7 eV on average.", "Coordinates of k are in the reciprocal axes of the conventional cell.", "The remaining notes are on the crystal's structure and ground state.", "Where the moments lie on non-metals, the gap in r²SCAN can be far narrower than a hybrid functional's.", "r²SCAN can choose the wrong magnetic order, or give one to a crystal that really has none."], "caution": "Some of these results are doubtful; see the notes after them.", "values": {"refractive_index_at_long_wavelengths": 1.56, "electronic_permittivity": 2.46, "refractive_index_at_589_nm": 1.63, "refractive_index_at_589_nm_by_polarisation": {"along b": 1.43, "along a": 1.45, "perpendicular to the ab plane": 2.0}, "birefringence_at_long_wavelengths": 0.392, "birefringence_at_589_nm": 0.571, "abbe_number": 7.2, "onset_of_direct_absorption_at_1_per_μm_eV": 2.91, "onset_above_band_gap_eV": 0.06, "onset_of_direct_absorption_at_10_per_μm_eV": 3.0, "direct_absorption_at_589_nm_per_μm": 0, "efficiency_of_an_ideal_solar_cell_0.5_μm_thick_by_direct_absorption_percent": 5.7}, "structure": {"cell": {"a": 8.569, "b": 5.815, "c": 7.751, "beta": 126.47}, "sites": [["Rb", "2a", 0, 0, 0], ["Cd", "2c", 0, 0, 0.5], ["Be", "4i", 0.4607, 0, 0.6949], ["F", "4i", 0.2567, 0, 0.4824], ["F", "4i", 0.3885, 0, 0.8476], ["F", "8j", 0.0781, 0.2827, 0.7369]], "relaxed_in": "r²SCAN", "starting_structure": "a calculated one from the Alexandria database"}, "ground_state": {"method": "r²SCAN", "program": "dft", "energy_above_hull_meV_per_atom": 44, "magnetic_order": "ferromagnetic", "kind_of_order_is_decided_in_this_method": false}, "notes_on_the_results": {"notes": ["Every transition is moved up by 1.56 eV, which makes the least direct gap 2.85 eV, as in HSE06. That is also its band gap.", "The transition across r²SCAN's least direct gap, at a point near k = (0.5, 0, −0.67), is forbidden or nearly so: its Kane energy 2|p|²/m is under 0.01 eV. No transition at that point up to 3.0 eV higher has a mean Kane energy of 1 eV.", "Some polarisation reaches 1 per μm at 2.90 eV, and at 3.23 eV all of them do, a spread of 0.33 eV. The first polarisation lies perpendicular to the ab plane and the last at 5° from a, 87° apart.", "Up to 10 eV, the mean ε₂, smoothed by 0.1 eV, has peaks of 1.4 at 3.1 eV, 3.5 at 3.7 eV, 0.16 at 6.3 eV and 0.73 at 9.9 eV.", "The mean indices, the absorption, its onsets and the efficiency are from n and k averaged over the three principal polarisations, whose permittivities are the eigenvalues of the complex tensor. The electronic permittivity is the mean of those eigenvalues in the static limit, and so needn't be the mean index squared.", "Sunlight (AM1.5G) offers 2.7 mA/cm² above the band gap of 2.85 eV, of which a film 500 nm thick on a mirror, with no reflection at its front, absorbs 2.4. With only the radiative loss of a perfect absorber with that gap, a film's efficiency would be 5.7%. That is as uncertain as the absorption near the edge.", "The shift exceeds the gap that it corrects, so the strength of the absorption near the edge is uncertain. Where that absorption is strong, the index is uncertain too, even at long wavelengths. In a magnet one shift for all transitions is crude, and those within an ion's own shell, which colour many such crystals, are missing.", "The remaining notes are on the crystal's structure and ground state.", "The magnetic order is undecided, since the lowest states are too close to rank with confidence."]}, "run_times": {"this_property": ["HSE06 single point with band energies (12 atoms, 48 k-points, bands at 4 k-points, spin-polarised): 35 s on 16 vCPUs (Intel Xeon).", "r²SCAN single point with independent-particle optics (12 atoms, 288 k-points, 80 bands, k·p interpolation between the k-points, spin-polarised): 54 s on 16 vCPUs (Intel Xeon).", "r²SCAN single point with independent-particle optics (12 atoms, 288 k-points, 1 k-point for the optics, 16 empty bands, spin-polarised): 30 s on 16 vCPUs (Intel Xeon).", "Together these used 32 vCPU-minutes."]}}